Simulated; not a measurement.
{"formula": "PrCoC2", "space_group": "Cc", "property": "electric field gradients and quadrupole couplings", "method": {"name": "r²SCAN", "program": "our DFT code", "known_error": "In our tests on 74 crystals, none a known magnet or with a U, 83 quadrupole couplings lay typically 10% from the measured ones, but small ones can be far off, and in four salts with nearly degenerate d orbitals Fe's Mössbauer splittings were mostly 1.6 to 3 times too large."}, "notes": ["The gradients are for atoms at rest. Vzz is the tensor's principal value of largest size. A coupling is the size of eQVzz/h, for the isotope's tabulated quadrupole moment Q (Stone, IAEA, INDC(NDS)-0833, 2021). A site's number counts its element's sites in the structure's order.", "The gradients are those of the magnetic state, whose order, uneven filling of the orbitals or slight distortion can give a site a gradient or an asymmetry that the structure's symmetry forbids. Where it makes a site's atoms differ, the largest is given. An NQR line leaves out the hyperfine field of that order, which would split it.", "In our tests on five metals of lanthanides with 4f in the core, each relaxed in both codes, our DFT code's and VASP's gradients at atoms other than the lanthanide and Pt differed by up to a quarter, and small ones and their asymmetries by more.", "Any hyperfine field from the 4f moments of Pr is left out.", "The remaining notes are on the crystal's structure and ground state.", "Pr is calculated as trivalent, with its 4f electrons held in the core, so their moment and levels are left out. Its PAW file is pslibrary's, regenerated with an added f projector that was set by agreement with VASP."], "caution": "Some of these results are doubtful; see the notes after them.", "structure": {"cell": {"a": 5.398, "b": 5.404, "c": 7.384, "beta": 102.09}, "sites": [["Pr", "4a", 0, 0.0743, 0], ["Co", "4a", 0.057, 0.4288, 0.6947], ["C", "4a", 0.3304, 0.1794, 0.7729], ["C", "4a", 0.4828, 0.076, 0.9261]], "relaxed_in": "r²SCAN", "starting_structure": "a calculated one from the Materials Project"}, "values": {"sites": {"Pr": {"Vzz_1e21_V_per_m2": null}, "Co": {"Vzz_1e21_V_per_m2": -4.5, "asymmetry": 0.39, "Vzz_axis": "towards a neighbouring C", "isotope": "59Co", "quadrupole_coupling_size_MHz": 45.7, "highest_NQR_line_MHz": 9.63}, "C1": {"Vzz_1e21_V_per_m2": -2.81, "asymmetry": 0.71}, "C2": {"Vzz_1e21_V_per_m2": 3.13, "asymmetry": 0.98}}}, "ground_state": {"method": "r²SCAN", "program": "our DFT code", "energy_above_hull_meV_per_atom": 0, "magnetic_order_without_4f_moments": "antiferromagnetic", "kind_of_order_is_decided_in_this_method": false}, "notes_on_the_results": {"notes": ["In 10²¹ V/m², Vzz comes out as +4.72 (asymmetry 0.50) at Pr. That isn't given as a value, since the 4f electrons are frozen as a round shell, which leaves out their own gradient.", "By Löwdin's projections, Co's d orbitals hold 7.85 electrons, and dxy + dx²−y² − (dxz + dyz)/2 − dz² is +0.15, with z along the axis of Vzz. These counts move charge from anions to cations, so they compare only between sites with like neighbours, and to about 0.03 electron. A positive imbalance makes Vzz more positive, but uneven p orbitals, which aren't counted, often outweigh it.", "At C1 and C2, a coarser mesh of k-points may change the gradient by up to a quarter, or by 0.04 × 10²¹ V/m² where it is small.", "Where the asymmetry is near 1, Vzz's sign and axis say little.", "The remaining notes are on the crystal's structure and ground state.", "The magnetic order is undecided, since the lowest states are too close to rank with confidence. Only some starts reach its moments, and DFT often gives such a metal moments that the real one lacks, so this one's may not be real."]}, "run_times": {"this_property": ["Our DFT code, r²SCAN single point with electric field gradients, 2 runs (16 atoms, spin-polarised): 59 s (420 k-points) and 1.7 min (910 k-points) on 16 vCPUs (AMD EPYC).", "Our DFT code, r²SCAN single point (16 atoms, 432 k-points, spin-polarised): 57 s on 16 vCPUs (AMD EPYC).", "Together these used 58 vCPU-minutes."]}}